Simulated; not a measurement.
{"formula": "La(CN2)F", "space_group": "Cmcm", "property": "lattice thermal conductivity", "of": {"temperature_K": 600}, "method": {"name": "the phonons' Boltzmann equation with three-phonon, four-phonon and isotope scattering, and wave-like tunnelling between branches, on forces from r²SCAN", "program": "The DFT code, phono3py 4.13 and FourPhonon 1.3, with our own scripts for the force constants", "known_error": "In our tests near 300 K, some in PBEsol, crystals that were too anharmonic for this method or had imaginary modes came out at 0.3 to 4 times the measured value."}, "notes": ["The crystal is taken as perfectly ordered, and any mixing of its elements on one kind of site, as in a solid solution, would usually lower the conductivity, and greatly if their masses differ widely.", "Wavevectors q are in the reciprocal axes of the conventional cell.", "The remaining notes are on the crystal's structure and ground state.", "The gap in r²SCAN is typically 20 to 30% too narrow, by our tests."], "caution": "Some of these results are doubtful; see the notes after them.", "structure": {"cell": {"a": 3.877, "b": 8.736, "c": 7.84}, "sites": [["La", "4c", 0, 0.2774, 0.25], ["C", "4a", 0, 0, 0], ["N", "8f", 0, 0.1316, 0.5525], ["F", "4c", 0, 0.5822, 0.25]], "relaxed_in": "r²SCAN", "starting_structure": "a calculated one from the Materials Project"}, "values": {"conductivity_W_per_m_K": null}, "ground_state": {"method": "r²SCAN", "program": "dft", "energy_above_hull_meV_per_atom": 0, "magnetic_order": "none"}, "notes_on_the_results": {"notes": ["The conductivity isn't settled, since at 600 K the calculated widths of its phonons are on average 8.6% of their frequencies, and we trust this perturbation theory only up to 8%. The fitted force constants give no imaginary phonon.", "The solution itself came to 1.70 W/(m K), as a mean over directions. That and the figures below may be far off, and count as no values. In our tests, crystals that were too anharmonic mostly came out at 0.4 to 0.9 times their measured conductivities, but CuI at 4 times. The force constants were fitted to the forces in 128 randomly displaced supercells, with Born charges found by perturbation theory with r²SCAN.", "By direction, the solution came to 1.54 W/(m K) along a, 1.87 along b and 1.69 along c.", "The heat capacity is 2.70 MJ/(m³ K). In displacements as large as classical thermal motion's, the cubic forces are 22% of the harmonic ones. The strongest bonds set that figure, which says little of a loosely held atom. Over all the modes, most of which carry little heat, the phonons' widths are on average 8.6% of their frequencies. Four-phonon collisions make 20% of the scattering of those that carry the heat.", "Half of the heat is carried by phonons below 66 cm⁻¹, and nine tenths below 242, in a spectrum that reaches 2210 and whose widest gap runs from 1336 to 2047. Half is carried by free paths of over 4.9 nm, in modes that hold 1.1% of the heat capacity. Half is carried by phonons that are faster than 2.8 km/s, and half by those that live longer than 1.7 ps. These medians follow whichever modes still carry the heat, so more scattering can raise them.", "By frequency, in steps of 50 cm⁻¹ from zero, the shares of the heat are 35, 35, 13, 4, 4, 4 and 3%, with 3% above 350. By branch, counted from the lowest at each wavevector, the first 6 carry 18, 25, 24, 6, 8 and 4%, and the other 24 together 15%.", "These are the 8 modes with the largest shares of the heat on this mesh of 910 wavevectors, each with its number of equivalent wavevectors, its frequency, speed and lifetime, and their joint share: branch 3 at q = (1/13, 0, 0), ×2, 38 cm⁻¹, 5.6 km/s, 11 ps, 3.6%; branch 3 at q = (1/13, 0, 1/7), ×4, 53 cm⁻¹, 5.7 km/s, 5.4 ps, 3.1%; branch 3 at q = (0, 0, 1/7), ×2, 31 cm⁻¹, 5.1 km/s, 13 ps, 3.0%; branch 1 at q = (0, 0, 1/7), ×2, 20 cm⁻¹, 3.3 km/s, 25 ps, 2.5%; branch 2 at q = (0, 1/5, 0), ×2, 25 cm⁻¹, 3.2 km/s, 18 ps, 2.3%; branch 3 at q = (1/13, 1/5, 1/7), ×8, 67 cm⁻¹, 5.3 km/s, 2.2 ps, 2.0%; branch 2 at q = (1/13, 1/5, 0), ×4, 33 cm⁻¹, 3.1 km/s, 9.5 ps, 1.8%; branch 2 at q = (0, 0, 1/7), ×2, 20 cm⁻¹, 3.3 km/s, 17 ps, 1.8%. The modes nearest Γ also stand for the longer waves that the mesh misses, so their shares, and those of the lowest frequencies, depend on the mesh. The four-phonon rates are sampled at random, so the lifetime and share of a mode that is scattered mostly that way can be far off.", "It would be 32% higher without four-phonon scattering, the same with one isotope of each element, and the same by relaxation times, which treat every collision as resisting the flow. Tunnelling between modes gives 30% of it, or 0.52 W/(m K), which is left out of the shares of the heat above. Our own correction for the longest sound waves, which phono3py's mesh samples poorly, gives 9% of the conductivity. In grains of 100 nm, whose walls scatter every phonon, it is 1.54 W/(m K), or 91% as much. Of the heat in those grains, tunnelling aside, half is carried below 75 cm⁻¹ and nine tenths below 260, and the lowest three branches carry 62%. With the bulk crystal's tunnelling, the conductivity within such a grain is 1.38 W/(m K) along a, 1.76 along b and 1.49 along c. Tunnelling isn't calculated again for the mean values without four-phonon scattering, with one isotope of each element and in grains, but is held at 0.52 W/(m K).", "By the fitted force constants, the lowest optical mode at Γ is 94 cm⁻¹, moving the atoms mostly along b, with 99% of its kinetic energy on La; and the lowest mode of the waves that double the cell, at q = (0, 0, 1/2), is 66 cm⁻¹, moving the atoms mostly along b, with 84% of its kinetic energy on La.", "At 600 K its phonons are strongly damped. Heat then also shifts their frequencies, which is left out, and can change the value by a third or more.", "A separate calculation of its harmonic spectrum, by frozen waves, found no imaginary mode at its own wavevectors."]}, "run_times": {"this_property": ["Drawing of randomly displaced supercells: 2 s on 4 vCPUs (AMD EPYC).", "r²SCAN single point, 130 runs: from 10 s (30 atoms, 2×2×2 k-mesh) to 37 s (50 atoms, 8 k-points) on 4 vCPUs (AMD EPYC), summing to 48 min.", "r²SCAN single point, 2 runs (50 atoms, 12 k-points): 12 to 13 s each on 16 vCPUs (AMD EPYC).", "r²SCAN DFPT permittivity and Born charges with their ground state (10 atoms, 80 k-points, further k-points of its own for the field's response): 9 s on 16 vCPUs (AMD EPYC).", "phono3py and FourPhonon, phonon Boltzmann transport with three-phonon scattering and randomly sampled four-phonon processes, after a fit of force constants to given forces (10 atoms, 910 three-phonon q-points): 3.2 min on 16 vCPUs (AMD EPYC).", "Together these used 4.2 vCPU-hours."]}}